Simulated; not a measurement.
{"title": "SF₆ breaking its S–F bond, on bare Ta(110)", "sort": "an etchant's dissociation", "process": "chemical etching, by neutral molecules or atoms in a vacuum, with no ions, light or solvent", "equation": "the surface + SF₆(g) → F (on 2 Ta) + 4 F (each on 3 Ta) + SF (on 4 Ta)", "notation": "A star marks an atom that is bound to the rest of the solid, a dot a dangling bond, and (g) one molecule or atom in the gas.", "surface": "bare Ta(110).", "molecules": ["SF₆, sulfur hexafluoride"], "series": [{"series": "A molecule breaks one of its bonds on a bare surface (the surface: bare Ta(110))", "what_changes": "the etchant", "here": "SF₆"}, {"series": "A molecule breaks one of its bonds on a bare surface (the etchant: SF₆)", "what_changes": "the surface and its site", "here": "bare Ta(110)"}], "method": {"slab": "The slab was cut from the bulk crystal, with 4 atomic layers. The lowest 2 are held at the bulk's places. For this record DFT relaxed all but the 32 held atoms of the slab's 64 (Ta₆₄), in a periodic cell of 11.41 by 11.41 Å at 109° (1.23 nm²) that is 25 Å high.", "dft": "Plane-wave PAW DFT, with a cutoff of 570 eV (around which the plane waves fade out), a 3×3 mesh of k-points shifted from Γ by 0.5 and 0.5 of a step, Gaussian smearing of 0.2 eV and a dipole correction. Each gas is one molecule in a box, at the same cutoff. Structures were converged on r²SCAN+rVV10's own forces, to 0.03 eV/Å unless a doubt says otherwise, by our optimiser, in which a learned potential only chooses the next point. Each energy is then a single point with a search for lower electronic states, magnetic ones included. The values in rev-vdW-DF2 and RPBE are such single points on r²SCAN+rVV10's structures, and not those methods' own minima or saddles. RPBE has no dispersion term, so can put a state that dispersion binds, as it does a large adsorbed molecule, far too high.", "search": "Paths were searched with the potential PET-MAD (PET-MAD-S 1.6, learned from r²SCAN without spin), with D3(BJ) added. From 3 choices of reacting atoms it relaxed 108 poses with the bonds half made, tried to climb from 2 of them to saddles, and drove the bonds from 10 other starts, and found 10 paths, repeats included. The choices were of these sorts: with only F drawn to Ta; with F drawn to Ta and S to Ta. 4 of the lowest paths were then tried in DFT. The record gives one that runs downhill from the gas if there is one, and otherwise the lowest, preferring those without side reactions. Each saddle has a negative curvature in DFT, and was followed down on both sides. A lower path, or another reaction altogether, may exist. Any barrier between the gas and the path's start wasn't searched for in DFT. Beside those counts, a second search from 20 new starts, with another learned potential, offered DFT one further path. The path that is given came from it. The lowest product was sought from poses of the whole gas, and then by 837 relaxations in another learned potential, with the fragments set down at random sites or as in like cases' products. DFT relaxed 1 of the forms that those searches gave. The times that are listed leave out those searches' runs on the potentials.", "zero_point_terms": "They are harmonic, from the vibrations of 8 atoms at and around the reacting bonds, with all the others held.", "warnings": "The optimiser's points go through the program's interface for dynamics, which can warn of a trajectory's energy whenever the search jumps to an unrelated structure. A real change of electronic state at a given structure shows against its single point, and is then listed as a doubt."}, "known_errors": ["This sort of step hasn't been checked against measurements. Where 17 saddles from the same search were set against experiments, mostly for small molecules on silicon and metals, r²SCAN+rVV10's energy from the gas was off by 0.38 eV on average (70% of their mean size), and too low in 16. In a related check of 14 measured bonds of H, O, Cl and I atoms to metals, r²SCAN+rVV10 overbound by a mean 12% (28% in the four with a halogen), where RPBE erred by 5%.", "In a random 44 steps with a whole barrier, a harder search from another seed moved that by a mean 0.04 eV (3%), and lowered no highest saddle by over 0.05 eV, but in two it found only a barrier 0.3 or 0.5 eV (5 or 48%) higher. Of eight with a partial or stray path, it lowered one by 1.05 eV (75% of those barriers' mean). Of 11 with no barrier, it gave a saddle in one. ", "Energies are electronic ones, extrapolated to no smearing, with no zero-point, thermal or entropy terms and no spin–orbit coupling. They hold for this slab and coverage, and the slab's size wasn't varied for this case."], "doubts": ["Some of these results are doubtful; see the notes after them."], "reacting_bonds": {"mechanism_searched": "One S–F bond parts. The halves were drawn towards open atoms of the surface, but are free to end anywhere, or to part further.", "site_and_mechanism": "with only F drawn to Ta", "bonds_to_break": ["F66–S65"], "pairs_that_the_search_drew_together": ["Ta49–F66"]}, "outcome": "One saddle was found on the path. The lowest product found with the same fragments as the path's end is 5 F (each on 3 Ta) + SF (on 4 Ta). A separate search gave no usable product with just one of the gas's bonds parted.", "values": [{"quantity": "barrier", "definition": "The energy of the saddle less that of the path's start.", "eV": {"r²SCAN+rVV10": 0.09, "rev-vdW-DF2": 0.02, "RPBE": 0.27}, "agreement": "The slab's 2 methods with dispersion span 0.07 eV.", "zero_point_term_to_add_eV": {"r²SCAN+rVV10": -0.07}}, {"quantity": "saddle's energy from the gas", "definition": "The energy of the saddle less that of the reactants apart. It's negative where the saddle lies below the gas's level.", "eV": {"r²SCAN+rVV10": -0.14, "rev-vdW-DF2": -0.16, "RPBE": 0.38}, "agreement": "The slab's 2 methods with dispersion agree on the sign, and span 0.02 eV, or 14% of r²SCAN+rVV10's value. RPBE, without dispersion, has the opposite sign to r²SCAN+rVV10.", "zero_point_term_to_add_eV": {"r²SCAN+rVV10": -0.07}}, {"quantity": "reverse barrier", "definition": "The energy of the saddle less that of the path's end.", "eV": {"r²SCAN+rVV10": 16.39, "rev-vdW-DF2": 15.06, "RPBE": 14.13}, "agreement": "The slab's 2 methods with dispersion span 1.33 eV, or 8% of r²SCAN+rVV10's value.", "zero_point_term_to_add_eV": {"r²SCAN+rVV10": 0.13}}, {"quantity": "largest rise", "definition": "Each method's own largest rise from one state to a later one, between the reactants and the products, among the states that it calculated. In r²SCAN+rVV10 it's from the path's start to the saddle.", "eV": {"r²SCAN+rVV10": 0.09, "rev-vdW-DF2": 0.02, "RPBE": 0.38}, "agreement": "The slab's 2 methods with dispersion span 0.07 eV.", "zero_point_term_to_add_eV": {"r²SCAN+rVV10": -0.07}}, {"quantity": "adsorption energy", "definition": "The energy of the path's start less that of the reactants apart. It's negative where the gas binds, before it reacts. Only places near the reacting sites were searched.", "eV": {"r²SCAN+rVV10": -0.23, "rev-vdW-DF2": -0.18, "RPBE": 0.11}, "agreement": "The slab's 2 methods with dispersion agree on the sign, and span 0.05 eV, or 22% of r²SCAN+rVV10's value. RPBE, without dispersion, has the opposite sign to r²SCAN+rVV10.", "zero_point_term_to_add_eV": {"r²SCAN+rVV10": 0.0}}, {"quantity": "reaction energy", "definition": "The energy of the path's end less that of the reactants apart. It's negative where the step releases energy. The product is the minimum in which this path ends, and may not be the lowest.", "eV": {"r²SCAN+rVV10": -16.53, "rev-vdW-DF2": -15.22, "RPBE": -13.75}, "agreement": "The slab's 2 methods with dispersion agree on the sign, and span 1.31 eV, or 8% of r²SCAN+rVV10's value. RPBE, without dispersion, has the same sign as r²SCAN+rVV10.", "zero_point_term_to_add_eV": {"r²SCAN+rVV10": -0.2}}, {"quantity": "reaction energy to the lowest product found", "definition": "The energy of splitting into the same fragments, to the lowest product of a separate search over sites and conformers, which a learned potential proposed and DFT relaxed. No path to that product was calculated. This case's series take this value. In it S65 is bonded to F70, Ta54, Ta59, Ta55 and Ta58; F66 is bonded to Ta52, Ta49 and Ta53; F67 is bonded to Ta60, Ta61 and Ta57; F68 is bonded to Ta51, Ta50 and Ta55; F69 is bonded to Ta61, Ta64 and Ta49; F71 is bonded to Ta62, Ta63 and Ta51.", "eV": {"r²SCAN+rVV10": -17.38, "rev-vdW-DF2": -15.97, "RPBE": -14.5}, "agreement": "The slab's 2 methods with dispersion agree on the sign, and span 1.41 eV, or 8% of r²SCAN+rVV10's value. RPBE, without dispersion, has the same sign as r²SCAN+rVV10."}], "rate_constants": {"about": "log₁₀ of rates in s⁻¹ over one saddle at one site, by harmonic transition-state theory. Each takes its method's energies, and r²SCAN+rVV10's quantum vibrations of the atoms that the zero-point terms cover, with those under 50 cm⁻¹ raised to that. The spread is that of the methods with dispersion. It isn't the whole error, since tunnelling, other paths, anharmonic motion and the other atoms' entropy are left out. None is given where a barrier is too low for the theory, or from a molecule that the method binds by under 3kT. They haven't been checked against measurements, and aren't rates of growth or etching.", "tables": [{"of": "From the gas over the saddle. It's for a free site and an ideal gas at 1 Torr, and holds while adsorbed molecules mostly desorb again. None is given where they would mostly fill the site.", "rates": [{"celsius": 250, "log10_per_second": {"r²SCAN+rVV10": 4.4, "rev-vdW-DF2": 4.6, "RPBE": -0.6}, "spread_in_decades": 0.2}, {"celsius": 600, "log10_per_second": {"r²SCAN+rVV10": 4.2, "rev-vdW-DF2": 4.3, "RPBE": 1.2}, "spread_in_decades": 0.1}]}, {"of": "Backwards from the path's end over the saddle.", "rates": [{"celsius": 25, "log10_per_second": {"r²SCAN+rVV10": -265.8, "rev-vdW-DF2": -243.4, "RPBE": -227.6}, "spread_in_decades": 22.4}, {"celsius": 250, "log10_per_second": {"r²SCAN+rVV10": -146.0, "rev-vdW-DF2": -133.2, "RPBE": -124.3}, "spread_in_decades": 12.8}, {"celsius": 600, "log10_per_second": {"r²SCAN+rVV10": -82.5, "rev-vdW-DF2": -74.9, "RPBE": -69.5}, "spread_in_decades": 7.6}]}]}, "notes": ["In the potential, 1 of the 10 paths that were found reached the product with no saddle."], "states": {"about": "All of these are r²SCAN+rVV10's, unless a key names another method. An atom's number is its place in the cell, and a bonded neighbour is any atom within about 1.3 times the sum of the covalent radii, which at a saddle can be a mere contact. Energies count from the surface before the step, with any arriving gas far away. An imaginary wavenumber is from DFT's curvature along a direction that the optimiser's model gave, so its size is a lower limit. Where a molecule has no bound empty level, its LUMO is a state of its box. A d band's centre is taken from 10 eV below the Fermi level to 5 eV above. The dipole is the whole cell's, and is positive where its positive end is on top.", "in_order": [{"state": "the surface before the step", "is": "a minimum", "bonded_neighbours_Å": {"Ta49": "10 Ta at 2.78 to 3.29"}, "bader_charges_e": {"Ta49": -0.13}, "work_function_eV": 4.98, "d_band_centres_from_the_fermi_level_eV": {"Ta49": 0.65}, "dipole_e_Å": 0.04}, {"state": "the arriving gas", "is": "a molecule of SF₆", "lengths_Å": {"F66–S65": 1.57}, "bonded_neighbours_Å": {"S65": "F67 1.57, F71 1.57, F69 1.57, F70 1.57, F66 1.57, F68 1.57", "F66": "S65 1.57"}, "bader_charges_e": {"S65": 4.15, "F66": -0.69}, "homo_lumo_gap_eV": {"r²SCAN+rVV10": 8.23}}, {"state": "the path's start", "is": "a minimum", "energy_eV": -0.23, "lengths_Å": {"F66–S65": 1.58, "Ta49–F66": 3.39}, "bonded_neighbours_Å": {"Ta49": "10 Ta at 2.77 to 3.30", "S65": "F71 1.57, F70 1.57, F68 1.57, F69 1.58, F67 1.58, F66 1.58", "F66": "S65 1.58"}, "bader_charges_e": {"Ta49": -0.09, "S65": 4.13, "F66": -0.72, "sum over the atoms from the gas": -0.08}, "work_function_eV": 4.85, "dipole_e_Å": 0.13}, {"state": "the saddle", "is": "a saddle", "energy_eV": -0.14, "lengths_Å": {"F66–S65": 1.66, "Ta49–F66": 2.58}, "imaginary_wavenumber_per_cm": 163, "bonded_neighbours_Å": {"Ta49": "F66 2.58, 10 Ta at 2.81 to 3.33", "S65": "F71 1.57, F70 1.57, F68 1.58, F69 1.59, F67 1.65, F66 1.66", "F66": "S65 1.66, Ta49 2.58"}, "bader_charges_e": {"Ta49": 0.02, "S65": 3.82, "F66": -0.69, "sum over the atoms from the gas": -0.27}, "work_function_eV": 4.65, "dipole_e_Å": 0.27, "other_bonds_since_the_reactants": "Ta61–F67 formed"}, {"state": "the path's end", "is": "a minimum", "energy_eV": -16.53, "lengths_Å": {"F66–S65": 3.96, "Ta49–F66": 2.18}, "bonded_neighbours_Å": {"Ta49": "F66 2.18, S65 2.58, 10 Ta at 2.79 to 3.53", "S65": "F70 1.71, Ta50 2.37, Ta61 2.38, Ta49 2.58, Ta62 2.62", "F66": "Ta49 2.18, Ta52 2.20, Ta53 2.31"}, "bader_charges_e": {"Ta49": 0.42, "S65": -0.54, "F66": -0.79, "sum over the atoms from the gas": -5.03}, "work_function_eV": 5.02, "dipole_e_Å": 0.01, "other_bonds_since_the_reactants": "Ta49–S65, Ta50–S65, Ta50–F68, Ta51–F68, Ta51–F71, Ta52–F66, Ta53–F66, Ta55–F68 and 9 more formed, and S65–F67, S65–F68, S65–F69 and S65–F71 parted"}]}, "structures": {"about": "Positions in Å of the reacting groups and the atoms that hold them, with the vacuum along +z. The minima and saddles are r²SCAN+rVV10's. The slab is periodic in its plane, so two bonded atoms may be printed a cell apart.", "the path's start": "Ta49 3.81 5.38 12.88; Ta50 2.85 8.07 12.88; Ta51 1.90 10.76 12.89; Ta52 4.76 2.68 12.88; Ta53 6.66 5.38 12.89; Ta55 4.75 10.76 12.89; Ta57 -1.90 5.38 12.89; Ta60 -0.95 2.69 12.88; Ta61 0.95 5.38 12.88; Ta62 0.00 8.07 12.89; Ta63 2.85 0.00 12.89; Ta64 1.90 2.68 12.88; S65 2.49 4.81 17.30; F66 3.50 5.45 16.26; F67 1.29 5.12 16.32; F68 2.30 6.22 17.98; F69 2.68 3.41 16.61; F70 3.69 4.50 18.27; F71 1.48 4.17 18.33", "the saddle": "Ta49 3.84 5.38 12.94; Ta50 2.84 8.09 12.86; Ta51 1.91 10.76 12.88; Ta52 4.77 2.68 12.88; Ta53 6.65 5.38 12.88; Ta55 4.76 10.76 12.88; Ta57 -1.90 5.38 12.88; Ta60 -0.96 2.69 12.88; Ta61 0.92 5.39 12.94; Ta62 -0.01 8.07 12.88; Ta63 2.85 0.00 12.89; Ta64 1.91 2.66 12.86; S65 2.42 5.15 16.67; F66 3.54 5.50 15.50; F67 1.24 5.24 15.53; F68 2.25 6.71 16.93; F69 2.59 3.61 16.34; F70 3.58 5.08 17.73; F71 1.34 4.83 17.76", "the path's end": "Ta49 3.71 5.58 13.00; Ta50 3.09 8.30 12.91; Ta51 1.84 10.89 12.95; Ta52 4.71 2.72 12.90; Ta53 6.63 5.39 12.93; Ta55 4.81 10.85 12.96; Ta57 -2.03 5.45 12.90; Ta60 -1.06 2.60 12.96; Ta61 0.76 5.21 13.03; Ta62 -0.01 8.03 13.00; Ta63 2.82 -0.01 12.89; Ta64 1.87 2.57 12.94; S65 1.90 6.85 14.34; F66 5.02 4.40 14.28; F67 -0.77 4.29 14.31; F68 3.26 9.97 14.33; F69 1.73 3.83 14.53; F70 1.83 7.00 16.04; F71 0.45 9.84 14.30"}, "notes_on_the_results": {"doubts": ["By the path's end, S65–F67, S65–F68, S65–F69 and S65–F71 parted too. The search didn't ask for that, and the energies include it."]}, "run_times": ["search for the step's paths with the learned potential PET-MAD and D3(BJ) (71 atoms): 2,375 s on 16 vCPUs (AMD EPYC).", "starts for a second search with the learned potential PET-MAD and D3(BJ) (71 atoms): 172 s on 8 vCPUs (Intel Xeon).", "searches for saddles and their ends with a learned potential, and not DFT (71 atoms): 42 s on one shared H100.", "single points on a second search's paths with the learned potential PET-MAD and D3(BJ) (71 atoms): 27 s on 4 vCPUs (AMD EPYC).", "r²SCAN+rVV10 relaxation, with the learned potential PET-MAD choosing the steps, 4 runs (64 to 71 atoms): 376 to 1,442 s each on 16 vCPUs (AMD EPYC, AMD EPYC 9755, Intel Xeon, Intel Xeon 6975P-C).", "r²SCAN+rVV10 single point, with a search for lower electronic states, 5 runs (64 to 71 atoms): 1,597 to 2,930 s each on 16 vCPUs (AMD EPYC, Intel Xeon).", "r²SCAN+rVV10 relaxation of a molecule in the DFT code, with the learned potential PET-MAD choosing the steps (7 atoms): 19 s on 8 vCPUs (AMD EPYC).", "r²SCAN+rVV10 single point of a molecule in the DFT code, with a search for lower electronic states (7 atoms): 17 s on 8 vCPUs (AMD EPYC).", "r²SCAN+rVV10 search for saddles and their ends in the DFT code, with the learned potential PET-MAD choosing the steps (71 atoms): 27,382 s on 16 vCPUs (Intel Xeon).", "a run of the DFT code that needed more memory, 2 runs (71 atoms): 1,341 to 1,888 s each on 16 vCPUs (Intel Xeon 6975P-C, Intel Xeon Platinum 8488C).", "r²SCAN+rVV10 single point, with a search for lower electronic states, 2 runs (71 atoms): 1,312 to 2,532 s each on 32 vCPUs (AMD EPYC, Intel Xeon Platinum 8375C).", "rev-vdW-DF2 single point, with a search for lower electronic states, 2 runs (64 to 71 atoms): 1,029 to 1,389 s each on 16 vCPUs (AMD EPYC, Intel Xeon 6975P-C).", "RPBE single point, with a search for lower electronic states, 2 runs (64 to 71 atoms): 1,350 to 2,393 s each on 16 vCPUs (Intel Xeon, Intel Xeon 6975P-C).", "rev-vdW-DF2 single point of a molecule in the DFT code, with a search for lower electronic states (7 atoms): 13 s on 8 vCPUs (AMD EPYC).", "RPBE single point of a molecule in the DFT code, with a search for lower electronic states (7 atoms): 8 s on 8 vCPUs (AMD EPYC).", "rev-vdW-DF2 single points on 3 structures in the DFT code, with a search for lower electronic states (71 atoms): 4,471 s on 16 vCPUs (Intel Xeon 6975P-C).", "RPBE single points on 3 structures in the DFT code, with a search for lower electronic states (71 atoms): 4,829 s on 16 vCPUs (AMD EPYC 9755).", "r²SCAN+rVV10 force constants by finite differences in the DFT code, 4 runs (64 to 71 atoms): 455 to 12,241 s each on 16 vCPUs (AMD EPYC, AMD EPYC 9755, Intel Xeon Platinum 8124M).", "r²SCAN+rVV10 force constants by finite differences in the DFT code (7 atoms): 94 s on 8 vCPUs (AMD EPYC)."]}